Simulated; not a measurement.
{"formula": "KSbSe2", "space_group": "P-1", "property": "a U for most anions' p and metals' d shells, and the gap", "method": {"name": "ACBN0, starting from the crystal as relaxed in r²SCAN+rVV10", "program": "Octopus 16.4; Quantum ESPRESSO 7.5", "run_in": "PBEsol+U by ACBN0", "as_run": ["Octopus calculated a U, less its J, for each shell below, from its own orbitals and occupations by ACBN0, self-consistently in PBEsol, without spin or spin–orbit coupling and with no atom moved."], "by_quantity": ["band gap: PBEsol with ACBN0's U's"], "in_general": "ACBN0 gives most anions' p shells and most metals' filled or filling d shells a U, from their Hartree–Fock energy, self-consistently in PBEsol without spin–orbit coupling. Its orbitals aren't orthogonalised, which can change gaps by 1 eV. A magnet starts from its ground state's order, and its orbitals' states aren't searched. On 67 crystals, four magnetic, our tests missed measured gaps by 0.5 eV on average, and by up to 2.4. Octopus calculates the U's and the bands, and Quantum ESPRESSO checks the gap with the same U's. Our own scripts read the gaps from them."}, "notes": ["Octopus calculated a U, less its J, for each shell below, from its own orbitals and occupations by ACBN0, self-consistently in PBEsol, without spin or spin–orbit coupling and with no atom moved.", "The band edges were sought on the k-mesh, and at the ground state's own edges and nearest valleys."], "structure": {"cell": {"a": 6.435, "b": 6.435, "c": 12.427, "alpha": 99.34, "beta": 99.13, "gamma": 103.32}, "sites": [["K", "2i", 0.063, 0.3236, 0.1538], ["K", "2i", 0.4125, 0.7244, 0.5868], ["Sb", "2i", 0.0772, 0.1989, 0.65], ["Sb", "2i", 0.4897, 0.7742, 0.087], ["Se", "2i", 0.0681, 0.216, 0.4066], ["Se", "2i", 0.1009, 0.2142, 0.8796], ["Se", "2i", 0.4757, 0.8155, 0.8628], ["Se", "2i", 0.493, 0.2524, 0.6753]], "relaxed_in": "r²SCAN+rVV10", "starting_structure": "a measured one from the Crystallography Open Database"}, "values": {"band_gap_by_ACBN0_in_eV": 1.78, "mean_U_of_the_most_electronegative_anion's_p_shell_by_ACBN0_in_eV": 3.4}, "notes_on_the_results": {"notes": ["Hubbard U: Sb1 4d 18.27, Sb2 4d 18.27, Se1 4p 3.38, Se2 4p 3.43, Se3 4p 3.46 and Se4 4p 3.42 eV. No other shell gets one. A state counts towards a U by its share on that shell, so the U is smaller, often by half, where the shell's band mixes with another.", "Band gap: those U's give 1.78 eV (Quantum ESPRESSO, which checks it, gives 1.79 eV). It is indirect, and the least direct one is 1.83 eV. In plain PBEsol, on the same structure, the gap is 1.31 eV."]}, "run_times": {"this_calculation": ["Octopus, PBEsol ACBN0 self-consistent DFT+U ground state with a second run without U (16 atoms, 32 k-points, 38×38×74 real-space grid): 2.4 h on 32 vCPUs (Intel Xeon)."]}}